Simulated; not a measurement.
{"material": "amorphous Al₄₀Zn₃₇Si₂₃ oxide", "family": "silicate glasses and oxynitrides", "design": {"base": "Al", "second": "Si", "second_percent": 23, "third": "Zn", "third_percent": 37, "fourth": null, "fourth_percent": 0, "nitrogen": 0}, "nominal_atomic_percent": {"Al": 16.46, "O": 58.85, "Si": 9.47, "Zn": 15.23}, "method": "One cell of this glass, which learned potentials quenched from the melt and DFT then relaxed. One cell's values scatter about the glass's. Springs kept the hot anions from pairing. So fast a quench leaves more disorder than a real glass has, and the composition may really crystallise or unmix. VASP then calculated the cells in r²SCAN+rVV10 at one k-point, without spin. A cell counts as relaxed if no force is over 0.15 eV/Å. A learned potential proposes how the ions follow a strain or a field, and directions in which it slides are pinned. That can leave one cell's modulus a fifth too high. The moduli are Voigt's averages, an upper bound. Neighbours are counted within 1.32 times the cation's usual distance to its three nearest anions, and their means are over the cations. The mean bond length averages each kind of bond's median. The formation energy is from the elements' crystals and molecules, whose runs had their own cutoff and k-meshes, with no correction. The electrons' responses are plain r²SCAN's. The spectrum is of independent electrons on a finer mesh, with the empty bands raised by HSE06's shift. Tauc's line is fitted where α is 30,000 to 200,000 per cm, and no gap is given where it ends well below the cells' lowest transitions. The index is at 633 nm, from ε∞ in a finite field, with that spectrum's dispersion.", "check_against_measurements": {"summary": "Against measurements on dense films and bulk glasses of oxides and oxynitrides, this method's mean error, and its root-mean-square error in a change, were: density 1% low and 5% (45 cases); Young's modulus 18% low and 21% (29 cases); index 1% high and 3% (34 cases); dielectric constant κ 3% low and 37% (76 cases); Tauc gap 13% low and 23% (31 cases, and 1 with no value). Over amorphous materials of all sorts, they were 1% high and 2% for 50 bond lengths, and 1% high and 13% for 53 coordination numbers. No formation energy or thermal conductivity was compared.", "properties": {"density": {"bar": "met", "least_change_taken_as_resolved": "12%"}, "Young's modulus": {"bar": "missed, with an error in a change of 21% (23% among films), against a bar of 11% and 64% for predicting no change", "least_change_taken_as_resolved": "26%"}, "refractive index": {"bar": "missed, with an error in a change of 4.1% among films, against a bar of 3.5% and 19% for predicting no change", "least_change_taken_as_resolved": "7%"}, "dielectric constant κ": {"bar": "missed, with an error in a change of 37% (45% among films), against a bar of 15% and 90% for predicting no change", "least_change_taken_as_resolved": "45%"}, "Tauc gap": {"bar": "missed, with an error in a change of 23%, against a bar of 9% and 39% for predicting no change", "least_change_taken_as_resolved": "26%"}, "mean bond length": {"bar": "missed, with an error in a change of 2.7% among films, against a bar of 2% and 22% for predicting no change", "least_change_taken_as_resolved": "4%"}, "mean coordination number": {"bar": "missed, with an error in a change of 13% (15% among films), against a bar of 10% and 69% for predicting no change", "least_change_taken_as_resolved": "17%"}}}, "atoms_in_the_cell": {"Al": 16, "O": 59, "Si": 10, "Zn": 15}, "density_g_per_cm3": 3.706, "youngs_modulus_gpa": 109.749, "mean_coordination": 4.244, "mean_bond_length_angstrom": 1.825, "formation_energy_ev_per_atom": -2.658, "bulk_modulus_gpa": 96.499, "shear_modulus_gpa": 41.875, "failures": [], "structure_from_the_learned_potential": {"cubic_cell_side_angstrom": 10.569, "positions_angstrom": {"Al": [[10.368, 4.641, 3.537], [9.67, 9.672, 4.781], [2.919, 5.185, 5.361], [5.244, 4.251, 1.369], [9.997, 1.795, 5.396], [7.122, 0.016, 5.284], [0.542, 6.813, 5.452], [10.151, 9.554, 1.384], [6.306, 6.95, 3.063], [7.576, 7.386, 5.986], [6.436, 3.293, 9.32], [5.408, 5.619, 7.435], [8.358, 5.363, 7.945], [2.041, 0.5, 3.998], [9.134, 1.846, 8.358], [8.24, 3.017, 3.276]], "O": [[4.335, 5.581, 8.768], [9.806, 3.022, 4.15], [1.767, 6.823, 9.749], [10.097, 7.709, 1.266], [1.432, 9.603, 1.454], [0.826, 2.321, 6.456], [9.758, 0.223, 8.153], [4.458, 9.985, 9.002], [6.178, 8.222, 10.076], [9.402, 9.125, 3.048], [2.172, 8.731, 7.92], [6.874, 3.188, 4.426], [9.679, 4.314, 8.273], [6.755, 4.361, 7.792], [3.294, 4.574, 3.683], [6.364, 0.96, 6.538], [8.758, 6.266, 6.553], [5.051, 8.168, 3.208], [8.665, 0.665, 4.816], [2.874, 3.777, 6.615], [7.933, 6.357, 9.375], [2.25, 1.38, 2.462], [7.986, 8.887, 8.342], [2.42, 6.892, 5.217], [4.775, 2.719, 9.316], [10.424, 8.345, 9.012], [10.072, 4.955, 0.16], [6.555, 4.303, 0.199], [2.188, 6.711, 2.159], [8.917, 2.407, 6.731], [6.786, 6.596, 4.686], [5.859, 10.559, 3.953], [4.878, 2.559, 1.863], [7.789, 7.146, 2.156], [6.355, 7.17, 7.48], [7.801, 1.842, 2.056], [7.645, 2.043, 9.308], [4.621, 9.244, 5.818], [5.285, 10.526, 0.814], [3.052, 1.148, 7.415], [10.146, 2.374, 9.784], [0.858, 6.474, 7.284], [3.557, 4.836, 1.022], [5.703, 5.383, 2.594], [8.782, 4.518, 2.539], [3.168, 9.736, 3.716], [4.669, 5.367, 5.894], [10.039, 6.522, 3.725], [1.112, 4.423, 2.316], [0.478, 0.384, 4.671], [1.5, 4.025, 9.05], [2.331, 0.983, 10.424], [0.855, 4.987, 5.122], [0.067, 8.464, 5.532], [10.47, 0.839, 1.429], [9.042, 9.924, 0.002], [2.974, 1.737, 4.896], [3.878, 8.285, 0.446], [7.886, 9.004, 5.445]], "Si": [[0.01, 3.927, 9.614], [4.71, 9.4, 4.195], [2.543, 5.156, 2.314], [7.11, 7.667, 8.906], [1.143, 7.55, 8.45], [1.494, 0.671, 1.212], [9.331, 9.522, 9.009], [9.287, 7.5, 2.664], [2.429, 2.215, 6.381], [4.974, 9.285, 10.372]], "Zn": [[4.243, 1.524, 0.138], [0.722, 6.356, 0.709], [0.645, 4.368, 6.999], [3.586, 2.665, 3.266], [4.84, 0.248, 7.299], [8.191, 5.264, 0.855], [3.341, 3.886, 8.768], [6.168, 0.964, 2.243], [5.933, 4.821, 4.514], [7.118, 2.714, 6.26], [8.81, 1.498, 0.481], [2.923, 8.456, 2.131], [2.459, 10.433, 8.812], [3.604, 6.528, 10.244], [3.006, 8.298, 6.268]]}}, "structure_relaxed_by_dft": {"cubic_cell_side_angstrom": 10.572, "positions_angstrom": {"Al": [[10.374, 4.637, 3.538], [9.671, 9.679, 4.787], [2.919, 5.187, 5.359], [5.246, 4.254, 1.366], [9.999, 1.792, 5.4], [7.122, 0.019, 5.289], [0.552, 6.815, 5.446], [10.147, 9.563, 1.393], [6.309, 6.951, 3.058], [7.586, 7.385, 5.977], [6.437, 3.295, 9.322], [5.411, 5.627, 7.431], [8.365, 5.361, 7.943], [2.041, 0.497, 4.006], [9.139, 1.849, 8.362], [8.244, 3.027, 3.282]], "O": [[4.344, 5.594, 8.768], [9.81, 3.021, 4.153], [1.768, 6.823, 9.743], [10.098, 7.718, 1.268], [1.423, 9.605, 1.455], [0.824, 2.322, 6.455], [9.774, 0.229, 8.163], [4.454, 9.981, 9.008], [6.182, 8.222, 10.073], [9.411, 9.13, 3.056], [2.165, 8.733, 7.913], [6.88, 3.187, 4.43], [9.681, 4.314, 8.287], [6.759, 4.367, 7.795], [3.294, 4.576, 3.683], [6.374, 0.964, 6.545], [8.759, 6.256, 6.545], [5.057, 8.17, 3.208], [8.67, 0.664, 4.825], [2.875, 3.781, 6.617], [7.944, 6.361, 9.369], [2.255, 1.368, 2.466], [7.99, 8.899, 8.345], [2.422, 6.895, 5.214], [4.778, 2.725, 9.31], [10.422, 8.342, 9.011], [10.07, 4.956, 0.168], [6.554, 4.309, 0.192], [2.179, 6.711, 2.161], [8.926, 2.409, 6.736], [6.789, 6.598, 4.682], [5.861, 10.567, 3.958], [4.878, 2.564, 1.859], [7.792, 7.156, 2.156], [6.37, 7.168, 7.472], [7.805, 1.855, 2.059], [7.649, 2.05, 9.312], [4.636, 9.24, 5.826], [5.287, 10.531, 0.817], [3.054, 1.143, 7.417], [10.15, 2.372, 9.789], [0.853, 6.469, 7.279], [3.56, 4.837, 1.023], [5.707, 5.386, 2.588], [8.782, 4.534, 2.554], [3.169, 9.738, 3.728], [4.669, 5.365, 5.894], [10.054, 6.523, 3.725], [1.112, 4.409, 2.317], [0.481, 0.378, 4.688], [1.505, 4.022, 9.061], [2.326, 0.978, 10.423], [0.86, 4.986, 5.115], [0.05, 8.458, 5.539], [10.467, 0.845, 1.442], [9.047, 9.929, 0.006], [2.973, 1.738, 4.898], [3.883, 8.285, 0.455], [7.883, 9.007, 5.444]], "Si": [[0.015, 3.927, 9.626], [4.716, 9.4, 4.201], [2.54, 5.153, 2.313], [7.116, 7.672, 8.901], [1.14, 7.55, 8.444], [1.488, 0.674, 1.211], [9.337, 9.529, 9.017], [9.293, 7.503, 2.668], [2.431, 2.216, 6.385], [4.978, 9.287, 10.381]], "Zn": [[4.237, 1.53, 0.134], [0.717, 6.366, 0.699], [0.633, 4.365, 6.992], [3.578, 2.665, 3.264], [4.855, 0.253, 7.321], [8.191, 5.264, 0.856], [3.34, 3.9, 8.77], [6.171, 0.964, 2.244], [5.935, 4.818, 4.514], [7.119, 2.732, 6.276], [8.817, 1.517, 0.488], [2.915, 8.458, 2.136], [2.445, 10.435, 8.806], [3.608, 6.534, 10.245], [3.017, 8.299, 6.268]]}}, "run_times": ["melt and quench on the learned potential PET-MAD-S 1.6 (with VASP's single points, to correct its pressure), 4 runs (97 atoms): 2,780 to 3,636 s each on 16 vCPUs (AMD EPYC).", "r²SCAN+rVV10 relaxation in VASP, 6 runs (97 to 100 atoms): 471 to 1,253 s each on 16 vCPUs (AMD EPYC, Intel Xeon).", "r²SCAN response to a field in VASP, 4 runs (97 to 100 atoms): 1,346 to 1,920 s each on 16 vCPUs (AMD EPYC).", "r²SCAN+rVV10 force constants in VASP, 4 runs (97 to 100 atoms): 990 to 1,783 s each on 16 vCPUs (AMD EPYC, Intel Xeon).", "r²SCAN+rVV10 elastic constants in VASP, 6 runs (97 to 100 atoms): 1,698 to 2,386 s each on 16 vCPUs (AMD EPYC, Intel Xeon).", "HSE06 levels in VASP, 4 runs (97 to 100 atoms): 141 to 245 s each on 16 vCPUs (AMD EPYC, Intel Xeon).", "r²SCAN optical spectrum in VASP, 4 runs (97 to 100 atoms): 682 to 1,689 s each on 16 vCPUs (AMD EPYC, Intel Xeon).", "melt and quench on the learned potential PET-MAD-S 1.6 (with VASP's single points, to correct its pressure), 2 runs (100 atoms): 8,815 to 9,581 s each on 4 vCPUs (AMD EPYC)."]}